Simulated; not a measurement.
{"series": "H going under hexagonal MoSi₂(10-11)", "what_changes": "the coverage", "about": "These values are gathered from the members' own records, and the series may have further members that aren't given here. A pair of members is compared in the methods that have both. The methods disagree on it if two put it in opposite orders, each by more than any stated margin, and it's otherwise too close to tell if one is within that margin. Signs are counted likewise. A percentage is null where the mean size is within the margin. Agreement between methods doesn't show that they're right.", "quantities": [{"quantity": "the shallow state's energy over that on the face, in eV", "methods_and_checks": ["Plane-wave PAW DFT in VASP 6.6.1, with its usual datasets at 450 eV. rev-vdW-DF2 made the structures, from the proposals of the learned potential PET-MAD. RPBE, BEEF-vdW and r²SCAN+rVV10 are single points on those, with all lengths scaled to each one's own lattice. The face is an ideal one, in a small cell with no other defect, and energies are electronic unless they say otherwise. The shallow zone is the first 2 to 3 Å under the face, and the deep one the next as many. The values are for one atom going under, while any others stay on the face. Our check against measurements, mostly quoted ones, had only lone atoms in pure metals, with no halogen and only two on a lattice site. It added the interstitials' zero-point energies. For the deepest H's energy against the enthalpy of solution in the bulk, in 14 cases (H), rev-vdW-DF2 was off by a mean 0.11 eV (24% of their mean size), and by 21% in the changes between them, which met our mark. The first figure is 42% in RPBE, 52% in BEEF-vdW and 23% in r²SCAN+rVV10. For the face's state against the deepest, beside the enthalpy of segregation, in 15 cases (C, S, Si and H), rev-vdW-DF2 was off by a mean 0.29 eV (23% of their mean size), and by 56% in the changes between them, which missed our mark. The first figure is 25% in RPBE, 25% in BEEF-vdW and 30% in r²SCAN+rVV10. Those on a lattice site were off by 0.70 eV (50%) and 0.75 eV (79%), against measurements that we had marked beforehand as weak. For the barriers against measured ones, most of which are of diffusion in the bulk and were set beside the inner hop's, in 15 cases (C, H, N and O), rev-vdW-DF2 was off by a mean 0.24 eV (18% of their mean size), and by 34% in the changes between them, which missed our mark. The first figure is 17% in RPBE, 19% in BEEF-vdW and 19% in r²SCAN+rVV10."], "members": [{"member": "1.4 on each nm²", "rev-vdW-DF2": 1.11, "RPBE": 1.12, "BEEF-vdW": 1.14, "r²SCAN+rVV10": 1.19}, {"member": "9.8 on each nm²", "rev-vdW-DF2": 1.14, "RPBE": 1.15, "BEEF-vdW": 1.18, "r²SCAN+rVV10": 1.23}], "agreement": {"margin": 0.05, "all methods": {"on_each_member's_sign": {"agree": 2, "disagree": 0}, "on_each_pair's_order": {"agree": 0, "disagree": 0, "too_close_to_tell": 1}}, "RPBE against rev-vdW-DF2": {"on_each_member's_sign": {"agree": 2, "disagree": 0}, "on_each_pair's_order": {"agree": 0, "disagree": 0, "too_close_to_tell": 1}, "mean_difference": 0.01, "mean_absolute_difference_as_percent_of_the_mean_size": 0.9, "mean_absolute_difference_in_changes_between_members_as_percent_of_their_mean_size": null}, "BEEF-vdW against rev-vdW-DF2": {"on_each_member's_sign": {"agree": 2, "disagree": 0}, "on_each_pair's_order": {"agree": 0, "disagree": 0, "too_close_to_tell": 1}, "mean_difference": 0.035, "mean_absolute_difference_as_percent_of_the_mean_size": 3.1, "mean_absolute_difference_in_changes_between_members_as_percent_of_their_mean_size": null}, "r²SCAN+rVV10 against rev-vdW-DF2": {"on_each_member's_sign": {"agree": 2, "disagree": 0}, "on_each_pair's_order": {"agree": 0, "disagree": 0, "too_close_to_tell": 1}, "mean_difference": 0.085, "mean_absolute_difference_as_percent_of_the_mean_size": 7.6, "mean_absolute_difference_in_changes_between_members_as_percent_of_their_mean_size": null}}}, {"quantity": "the deep state's energy over that on the face, in eV", "methods_and_checks": ["Plane-wave PAW DFT in VASP 6.6.1, with its usual datasets at 450 eV. rev-vdW-DF2 made the structures, from the proposals of the learned potential PET-MAD. RPBE, BEEF-vdW and r²SCAN+rVV10 are single points on those, with all lengths scaled to each one's own lattice. The face is an ideal one, in a small cell with no other defect, and energies are electronic unless they say otherwise. The shallow zone is the first 2 to 3 Å under the face, and the deep one the next as many. The values are for one atom going under, while any others stay on the face. Our check against measurements, mostly quoted ones, had only lone atoms in pure metals, with no halogen and only two on a lattice site. It added the interstitials' zero-point energies. For the deepest H's energy against the enthalpy of solution in the bulk, in 14 cases (H), rev-vdW-DF2 was off by a mean 0.11 eV (24% of their mean size), and by 21% in the changes between them, which met our mark. The first figure is 42% in RPBE, 52% in BEEF-vdW and 23% in r²SCAN+rVV10. For the face's state against the deepest, beside the enthalpy of segregation, in 15 cases (C, S, Si and H), rev-vdW-DF2 was off by a mean 0.29 eV (23% of their mean size), and by 56% in the changes between them, which missed our mark. The first figure is 25% in RPBE, 25% in BEEF-vdW and 30% in r²SCAN+rVV10. Those on a lattice site were off by 0.70 eV (50%) and 0.75 eV (79%), against measurements that we had marked beforehand as weak. For the barriers against measured ones, most of which are of diffusion in the bulk and were set beside the inner hop's, in 15 cases (C, H, N and O), rev-vdW-DF2 was off by a mean 0.24 eV (18% of their mean size), and by 34% in the changes between them, which missed our mark. The first figure is 17% in RPBE, 19% in BEEF-vdW and 19% in r²SCAN+rVV10."], "members": [{"member": "1.4 on each nm²", "rev-vdW-DF2": 1.42, "RPBE": 1.43, "BEEF-vdW": 1.52, "r²SCAN+rVV10": 1.57}, {"member": "9.8 on each nm²", "rev-vdW-DF2": 1.32, "RPBE": 1.31, "BEEF-vdW": 1.35, "r²SCAN+rVV10": 1.39}], "agreement": {"margin": 0.05, "all methods": {"on_each_member's_sign": {"agree": 2, "disagree": 0}, "on_each_pair's_order": {"agree": 1, "disagree": 0}}, "RPBE against rev-vdW-DF2": {"on_each_member's_sign": {"agree": 2, "disagree": 0}, "on_each_pair's_order": {"agree": 1, "disagree": 0}, "mean_difference": 0.0, "mean_absolute_difference_as_percent_of_the_mean_size": 0.7, "mean_absolute_difference_in_changes_between_members_as_percent_of_their_mean_size": 20.0}, "BEEF-vdW against rev-vdW-DF2": {"on_each_member's_sign": {"agree": 2, "disagree": 0}, "on_each_pair's_order": {"agree": 1, "disagree": 0}, "mean_difference": 0.065, "mean_absolute_difference_as_percent_of_the_mean_size": 4.7, "mean_absolute_difference_in_changes_between_members_as_percent_of_their_mean_size": 70.0}, "r²SCAN+rVV10 against rev-vdW-DF2": {"on_each_member's_sign": {"agree": 2, "disagree": 0}, "on_each_pair's_order": {"agree": 1, "disagree": 0}, "mean_difference": 0.11, "mean_absolute_difference_as_percent_of_the_mean_size": 8.0, "mean_absolute_difference_in_changes_between_members_as_percent_of_their_mean_size": 80.0}}}, {"quantity": "the barrier from the face to the shallow state, in eV", "methods_and_checks": ["Plane-wave PAW DFT in VASP 6.6.1, with its usual datasets at 450 eV. rev-vdW-DF2 made the structures, from the proposals of the learned potential PET-MAD. RPBE, BEEF-vdW and r²SCAN+rVV10 are single points on those, with all lengths scaled to each one's own lattice. The face is an ideal one, in a small cell with no other defect, and energies are electronic unless they say otherwise. The shallow zone is the first 2 to 3 Å under the face, and the deep one the next as many. The values are for one atom going under, while any others stay on the face. Our check against measurements, mostly quoted ones, had only lone atoms in pure metals, with no halogen and only two on a lattice site. It added the interstitials' zero-point energies. For the deepest H's energy against the enthalpy of solution in the bulk, in 14 cases (H), rev-vdW-DF2 was off by a mean 0.11 eV (24% of their mean size), and by 21% in the changes between them, which met our mark. The first figure is 42% in RPBE, 52% in BEEF-vdW and 23% in r²SCAN+rVV10. For the face's state against the deepest, beside the enthalpy of segregation, in 15 cases (C, S, Si and H), rev-vdW-DF2 was off by a mean 0.29 eV (23% of their mean size), and by 56% in the changes between them, which missed our mark. The first figure is 25% in RPBE, 25% in BEEF-vdW and 30% in r²SCAN+rVV10. Those on a lattice site were off by 0.70 eV (50%) and 0.75 eV (79%), against measurements that we had marked beforehand as weak. For the barriers against measured ones, most of which are of diffusion in the bulk and were set beside the inner hop's, in 15 cases (C, H, N and O), rev-vdW-DF2 was off by a mean 0.24 eV (18% of their mean size), and by 34% in the changes between them, which missed our mark. The first figure is 17% in RPBE, 19% in BEEF-vdW and 19% in r²SCAN+rVV10."], "members": [{"member": "1.4 on each nm²", "rev-vdW-DF2": 1.12, "RPBE": 1.13, "BEEF-vdW": 1.14, "r²SCAN+rVV10": 1.2}, {"member": "9.8 on each nm²", "rev-vdW-DF2": 1.3, "RPBE": 1.31, "BEEF-vdW": 1.3, "r²SCAN+rVV10": 1.36}], "agreement": {"margin": 0.05, "all methods": {"on_each_member's_sign": {"agree": 2, "disagree": 0}, "on_each_pair's_order": {"agree": 1, "disagree": 0}}, "RPBE against rev-vdW-DF2": {"on_each_member's_sign": {"agree": 2, "disagree": 0}, "on_each_pair's_order": {"agree": 1, "disagree": 0}, "mean_difference": 0.01, "mean_absolute_difference_as_percent_of_the_mean_size": 0.8, "mean_absolute_difference_in_changes_between_members_as_percent_of_their_mean_size": 0.0}, "BEEF-vdW against rev-vdW-DF2": {"on_each_member's_sign": {"agree": 2, "disagree": 0}, "on_each_pair's_order": {"agree": 1, "disagree": 0}, "mean_difference": 0.01, "mean_absolute_difference_as_percent_of_the_mean_size": 0.8, "mean_absolute_difference_in_changes_between_members_as_percent_of_their_mean_size": 11.1}, "r²SCAN+rVV10 against rev-vdW-DF2": {"on_each_member's_sign": {"agree": 2, "disagree": 0}, "on_each_pair's_order": {"agree": 1, "disagree": 0}, "mean_difference": 0.07, "mean_absolute_difference_as_percent_of_the_mean_size": 5.8, "mean_absolute_difference_in_changes_between_members_as_percent_of_their_mean_size": 11.1}}}]}